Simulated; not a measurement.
{"formula": "MgGaF5", "space_group": "C222_1", "property": "point defect", "of": {"defect": "S on F's site", "site": ["F", "4a", 0.6626, 0, 0]}, "method": {"name": "r²SCAN supercell at one k-point, searched from several starting structures in PBEsol, relaxed in VASP, given its energies by single points in our DFT code, corrected for its size, and set against HSE06's band edges", "program": "VASP 6.6.1 for the supercells' structures, with our DFT code for their energies, our DFT code for the band edges and the permittivity, and pydefect 0.10.1 for the correction", "known_error": "Twenty-four acceptors' levels were 0.26 eV from measured ones on average, and mostly too deep; formation energies were 0.5 eV off for Schottky and Frenkel pairs, nearly all in halides, and a like calculation of neutral oxygen vacancies was 0.8 eV off. All those tests but the oxygen vacancies' had VASP's energies for the supercells, and not our DFT code's. The cells weren't relaxed again in our DFT code, which would usually change the energies only slightly. A capture's relaxation and emission peak are more sensitive to that."}, "notes": ["The remaining notes are on the crystal's structure and ground state.", "The gap of a halide in r²SCAN is typically 25 to 35% too narrow, by our tests."], "values": {"host_band_gap_eV": 8.34, "stable_charges": [3, 2, 1, 0, -1], "further_charges_may_be_stable": true, "transition_levels": [{"charges": "+3/+2", "above_valence_band_eV": 2.15, "below_conduction_band_eV": 6.18}, {"charges": "+2/+1", "above_valence_band_eV": 2.45, "below_conduction_band_eV": 5.89}, {"charges": "+1/0", "above_valence_band_eV": 3.63, "below_conduction_band_eV": 4.71}, {"charges": "0/-1", "above_valence_band_eV": 5.26, "below_conduction_band_eV": 3.07}], "formation_energy_with_fermi_level_at_valence_band_top_eV": {"+3": null, "+2": -3.75, "+1": null, "0": 2.33, "-1": 7.6}, "formation_energy_with_fermi_level_in_mid_gap_eV": 2.33, "growth_for_these_energies": {"favours_the_defect": "most", "chemical_potentials_from_elements_at_0_K_eV": {"S": 0.0, "F": -3.19}, "in_equilibrium_with": ["the phases into which the crystal would decompose, in its place", "elemental S", "solid GaF₃ from the Materials Project", "solid Ga₂S₃ from the Materials Project"]}, "unpaired_electrons": {"+3": null, "+2": 1, "+1": null, "0": 1, "-1": 0}, "capture_of_a_carrier": {"charge_before": -1, "captures": "hole", "zero_phonon_line_eV": 5.26, "relaxation_energy_eV": 1.57, "mean_phonon_energy_meV": 51, "huang_rhys_factor": null, "classical_barrier_to_nonradiative_capture_eV": null, "emission_peak_if_radiative_eV": 3.69, "emission_width_at_300_K_eV": 0.77}}, "structure": {"cell": {"a": 4.744, "b": 14.141, "c": 4.575}, "sites": [["Mg", "4b", 0, 0.1887, 0.25], ["Ga", "4b", 0, 0.4083, 0.25], ["F", "4a", 0.6626, 0, 0], ["F", "8c", 0.1716, 0.3026, 0.0338], ["F", "8c", 0.1953, 0.1018, 0.9973]], "relaxed_in": "r²SCAN", "starting_structure": "a calculated one, made by putting other elements into a structure from the Materials Project or the Crystallography Open Database and relaxing it with the learned potential PET-OMat"}, "ground_state": {"method": "r²SCAN", "program": "our DFT code", "energy_above_hull_meV_per_atom": 17, "magnetic_order": "none"}, "notes_on_the_results": {"notes": ["Charges from +3 to −1 were calculated, in a supercell of 84 atoms whose images lie 10.0 Å apart. There, at one mean-value k-point, away from Γ, VASP relaxed 17 defect structures with PBEsol, and then, with r²SCAN, the best at each charge that the defect held. A relaxation stops, often at its first step in the second functional, once it is predicted to gain under 4 meV more in the first or 8 meV in the second, and that gain is counted. One that runs out of steps may have up to 50 meV left. The size correction (after Kumagai and Oba) uses a static permittivity of 5.5 to 6.5 by axis. Of three sites it is on the one that is lowest at a charge of −1, by 0.92 and 1.24 eV in PBEsol. Its other charges were started only there, and on another site its levels may differ.", "Aligned by the mean electrostatic potential, HSE06's valence-band top lies 1.14 eV below r²SCAN's, and its conduction-band bottom 0.41 eV above r²SCAN's, whose gap is 6.79 eV with the supercell's settings. Unless it is said below, a deep level stays put while those edges move, so its depth changes by that edge's shift.", "The formation energies and levels are from single points in our DFT code with r²SCAN, at the same k-point, on the structures that VASP relaxed: the perfect cell's and the defect's at charges of +3, +2, +1, 0 and −1. The elements' energies are our DFT code's too, as the chemical potentials are. The structures, the spins, the orbitals that decide which states count and the relaxation that follows a capture are VASP's. So are r²SCAN's own gap and band edges above, and the energy by which the perfect crystal traps a carrier, which therefore compares only roughly with the energies here.", "At a charge of −1, it has 2 Ga at 2.15 Å, where F had 2 Ga at 1.89 Å, and lies 0.5 Å off the site. At a charge of 0, with one unpaired electron and 80% of the atoms' spin on one S, it has 2 Ga at 2.24 Å and 4 F at 2.69 Å, where F had 2 Ga at 1.89 Å and 2 F at 2.80 Å, and lies 0.5 Å off the site. At a charge of +1, it has 1 F at 1.77 Å, where F had 2 Ga at 1.89 Å (of which 2 Ga are now 2.32 Å away), and lies 0.5 Å off the site, and one F atom has moved 0.8 Å towards the defect's site. At a charge of +2, with one unpaired electron and 68% of the atoms' spin on one S, it has 1 F at 1.68 Å, where F had 2 Ga at 1.89 Å (of which 2 Ga are now 2.42 to 2.46 Å away), and lies 0.5 Å off the site, and one F atom has moved 0.9 Å towards the defect's site. At a charge of +3, it has 2 F at 1.58 to 1.63 Å, where F had 2 Ga at 1.89 Å (of which 2 Ga are now 2.40 to 2.66 Å away), and lies 0.5 Å off the site, and 2 F atoms have moved 0.9 to 1.0 Å towards the defect's site.", "These energies put the crystal 17 meV per atom above its competing phases of other formulas, which is within the functional's error, so it is taken as level with them, which narrows the chemical potentials' range or fixes them.", "At a charge of −1 the defect can capture a hole from the valence-band top, which frees 5.26 eV. The atoms then move, by 3.0 amu^½ Å in mass-weighted distance, and give 1.57 eV to phonons, so the emission peaks at 3.69 eV. Of that relaxation, 0.62 eV is the correction for the cell's size, mostly for the ions' polarisation beyond it. The motion and its forces are only those within the cell. By the forces that set off that motion, the phonons' mean energy is 51 meV. That makes the band 0.67 eV wide at half its height in the cold, and 0.77 eV at 300 K. The classical barrier to capture and the Huang–Rhys factor are too sensitive to the small forces that were left on the initial structure to be given. Any error in HSE06's gap passes into these energies. Stiff modes rule the phonons' mean energy, so a Huang–Rhys factor made from it would be a lower bound. The hole is taken from its band's edge, though by this method it first traps itself in this crystal, by 1.87 eV, which would lower the zero-phonon line by as much. In our tests in GaN, this method's emission peaks were 0.15 to 0.9 eV too low.", "F₂ is taken as no richer than at 1000 K and 1 bar, and all else is at 0 K. With the Fermi level near enough to the valence-band top, or less than 0.74 eV below the conduction-band bottom, its energy is below zero, so it would form until it had pushed the Fermi level back.", "The size correction reaches 3.3 eV, so the energy at a charge of +3 and +2 is less sure. By this method, the last hole at a charge of +3 is bound hardly more deeply, if at all, than one that traps itself in the perfect crystal, which gains 1.87 eV with its self-interaction avoided. So it may belong or pass to the host, and that charge may not be stable. No charge more positive than +3 was calculated, though it may reach one, so a level may be missing, and the formation energy too high. Only the nearest neighbours are listed, so longer bonds may be left out. HSE06 often makes so wide a gap too narrow, by a few tenths of an eV or, in the widest, by over 2 eV, so levels may lie further from one edge or both than is given, and one just inside the true gap may be missed. The edges' error also passes into the formation energies of charged states, and of those with a shallow or localised carrier.", "With two or more holes, this defect may have a lower structure than the search found, since the atoms around it can then bond or move in more ways than were tried. So the values that this is likeliest to change aren't given, and the others are for the structures that were found."]}, "run_times": {"this_property": ["Our DFT code, r²SCAN single point (14 atoms, 75 k-points): 11 s on 4 vCPUs (Intel Xeon).", "Our DFT code, HSE06 single point (14 atoms, 36 k-points): 16 s on 16 vCPUs (AMD EPYC).", "Our DFT code, r²SCAN single point with band energies (14 atoms, 144 k-points, bands at 4 k-points): 12 s on 4 vCPUs (AMD EPYC).", "Our DFT code, r²SCAN DFPT Γ-point phonons, permittivity and Born charges with their ground state (14 atoms, 75 k-points, further k-points of its own for the field's response): 27 s on 16 vCPUs (AMD EPYC).", "pydefect, finite-size charge corrections, 19 runs: 2 to 3 s each on 4 vCPUs (AMD EPYC), summing to 53 s.", "Our DFT code, r²SCAN single point, 6 runs (84 atoms, 1 k-point): from 20 s to 73 s (spin-polarised, charged cell) on 4 vCPUs (Intel Xeon), summing to 4.9 min.", "Its runs, timed or not, include those on the perfect crystal, and any on an element, but not those behind its hull of competing phases."]}}